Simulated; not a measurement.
{"formula": "Sc2GeSe4", "space_group": "Fd-3m", "property": "point defect", "of": {"defect": "Eu on Sc's site"}, "method": {"name": "r²SCAN+rVV10 supercell at one k-point, searched from several starting structures in PBEsol, corrected for its size, and set against HSE06's band edges", "program": "VASP 6.6.1, with our DFT code for the band edges and the permittivity, and pydefect 0.10.1 for the correction", "known_error": "Levels of a 4f shell weren't checked against measurement, but in r²SCAN Eu's lay 1.1 and 2.9 eV nearer the valence band, in two crystals, than an empirical model of spectra puts them; formation energies were 0.5 eV off for Schottky and Frenkel pairs, nearly all in halides, and a like calculation of neutral oxygen vacancies was 0.8 eV off."}, "notes": ["Charges from +2 to −2 were calculated, in a supercell of 56 atoms whose images lie 11.3 Å apart. There, at one mean-value k-point, away from Γ, VASP relaxed 17 defect structures with PBEsol, and then, with r²SCAN+rVV10, the best at each charge that the defect held. A relaxation stops, often at its first step in the second functional, once it is predicted to gain under 4 meV more in the first or 8 meV in the second, and that gain is counted. One that runs out of steps may have up to 50 meV left. The size correction (after Kumagai and Oba) uses a static permittivity of 21.", "Where Eu has a partly filled d or f shell, its levels are less sure, since r²SCAN misplaces such a shell. Spin–orbit coupling is left out, though it is strong in the f shell of Eu.", "Each charge's spin was set by Hund's rule. An electron that might trap itself beside it wasn't sought. Only the nearest neighbours are listed, so longer bonds may be left out."], "caution": "Some of these results are doubtful; see the notes after them.", "structure": {"origin_choice": 2, "cell": {"a": 11.253}, "sites": [["Sc", "16c", 0, 0, 0], ["Ge", "8b", 0.375, 0.375, 0.375], ["Se", "32e", 0.2402, 0.2402, 0.2402]], "relaxed_in": "r²SCAN+rVV10", "starting_structure": "a calculated one from the Open Quantum Materials Database"}, "values": {"host_band_gap_eV": 1.25, "stable_charges": [0, -1], "transition_levels": [{"charges": "0/-1", "above_valence_band_eV": 0.19, "below_conduction_band_eV": 1.06}], "formation_energy_with_fermi_level_at_valence_band_top_eV": {"0": 0.52, "-1": 0.71}, "formation_energy_with_fermi_level_in_mid_gap_eV": 0.09, "growth_for_these_energies": {"favours_the_defect": "most", "chemical_potentials_from_elements_at_0_K_eV": {"Eu": -4.51, "Sc": -4.31}, "in_equilibrium_with": ["the phases into which the crystal would decompose, in its place", "solid GeSe from Alexandria", "solid Sc₂Se₃ from the Materials Project", "solid GeSe₂ from the Materials Project", "solid EuSc₂Se₄ from the Materials Project"]}, "unpaired_electrons": {"0": 6, "-1": 7}}, "ground_state": {"method": "r²SCAN+rVV10", "program": "our DFT code", "energy_above_hull_meV_per_atom": 88, "magnetic_order": "none"}, "notes_on_the_results": {"notes": ["Aligned by the mean electrostatic potential, HSE06's valence-band top lies 0.05 eV below r²SCAN+rVV10's, and its conduction-band bottom 0.38 eV above r²SCAN+rVV10's, whose gap is 0.82 eV with the supercell's settings. Unless it is said below, a deep level stays put while those edges move, so its depth changes by that edge's shift.", "At a charge of 0 the hole has a wide orbital made of the band's own states, so that hole's energy is counted from the valence-band top, and moves with it from r²SCAN to HSE06.", "At a charge of 0, with six unpaired electrons and 92% of the atoms' spin on one Eu, it has 6 Se at 2.92 Å, where Sc had 6 Se at 2.71 Å. At a charge of −1, with seven unpaired electrons and 97% of the atoms' spin on one Eu, it has 6 Se at 2.91 to 2.95 Å, where Sc had 6 Se at 2.71 Å.", "These energies put the crystal 88 meV per atom above its competing phases of other formulas, so it is taken as level with them, which narrows the chemical potentials' range or fixes them.", "The following capture's numbers are only for information, and aren't settled, since a carrier has a wide orbital, which so small a cell confines. At a charge of 0 the defect can capture an electron from the conduction-band bottom, which frees 1.06 eV. The atoms then move, by 1.7 amu^½ Å in mass-weighted distance, and give 0.08 eV to phonons, so the emission peaks at 0.98 eV. Of that relaxation, 0.04 eV is the correction for the cell's size, mostly for the ions' polarisation beyond it. The motion and its forces are only those within the cell. They relax too little within the cell for the phonons' energy to be told from noise, but by a classical estimate the band is 0.15 eV wide at half its height at 300 K. As it came, that energy is 19 meV, for a Huang–Rhys factor of 4.0, which is only for information. The two states' parabolas cross 3.1 eV up, which is the classical barrier to capture without light. Any error in HSE06's gap passes into these energies.", "With the Fermi level less than 0.54 eV below the conduction-band bottom its energy is below zero, so it would form until it had pushed the Fermi level back. No growth is in equilibrium with so unstable a crystal. Its own atoms' chemical potentials are on average 0.09 eV higher than those that are used, and one element's may be many times that, which would shift the formation energies, but not the levels.", "The remaining notes are on the crystal's structure and ground state.", "Another structure of this formula, one built by analogy in space group Pnma, lies 16 meV per atom below the crystal.", "At its size, the gap in r²SCAN+rVV10 is typically 20 to 40% too narrow, by our tests, and can be under half the real one."]}, "run_times": {"this_property": ["Our DFT code, r²SCAN single point, 2 runs (14 atoms): 8 s (3×3×3 k-mesh) and 10 s (5×5×5 k-mesh) on 4 vCPUs (AMD EPYC).", "Our DFT code, r²SCAN single point with band energies, 3 runs (14 atoms, 4×4×4 k-mesh): from 12 s (bands at 15 k-points) to 16 s (bands at 33 k-points) on 4 vCPUs (AMD EPYC), summing to 42 s.", "Our DFT code, HSE06 single point with band energies (14 atoms, 4×4×4 k-mesh, bands at 2 k-points): 1.9 min on 16 vCPUs (AMD EPYC).", "Our DFT code, r²SCAN single point with band energies (14 atoms, 4×4×4 k-mesh, bands at 4 k-points): 9 s on 4 vCPUs (AMD EPYC).", "Our DFT code, r²SCAN DFPT Γ-point phonons, permittivity and Born charges with their ground state (14 atoms, 4×4×4 k-mesh, 6×6×6 k-mesh for the density and further k-points of its own for the field's response): 73 s on 16 vCPUs (AMD EPYC).", "pydefect, finite-size charge corrections, 17 runs: 2 to 5 s each on 4 vCPUs, summing to 42 s.", "Its runs, timed or not, include those on the perfect crystal, and any on an element, but not those behind its hull of competing phases."]}}